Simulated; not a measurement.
{"formula": "In4SbSe3", "space_group": "I4/mmm", "property": "Mössbauer parameters", "of": {"nucleus": "121Sb"}, "method": {"name": "r²SCAN+rVV10", "program": "dft", "known_error": "In our tests its isomer shifts missed 16 measured ones by 0.5 mm/s on average, and its quadrupole couplings missed 83 measured ones of various elements, three of them Sb's, by 10% in the median."}, "notes": ["The parameters are for atoms at rest. Velocities are for the γ ray of 37.13 keV. The coupling is eQVzz, for the ground level's tabulated quadrupole moment Q of −543 mb (Stone, IAEA, INDC(NDS)-0833, 2021).", "The isomer shift is against InSb, from the density at the nucleus by a straight line that is fitted to the measured shifts of 16 sites. In our tests that line put InSb itself at +0.47 mm/s, and not at zero. How well it ranks similar crystals hasn't been tested.", "Spin–orbit coupling is left out, which can move the gradients at and beside In and Sb. In our tests it moved some heavy elements' by next to nothing, and Bi's in Bi₂Se₃ by over half."], "caution": "Some of these results are doubtful; see the notes after them.", "values": {"sites": {"Sb": {"isomer_shift_mm_per_s": -0.33, "quadrupole_coupling_mm_per_s": -0.7}}}, "structure": {"cell": {"a": 5.901, "c": 11.669}, "sites": [["In", "4c", 0, 0.5, 0], ["In", "4e", 0, 0, 0.2545], ["Sb", "2a", 0, 0, 0], ["Se", "2b", 0, 0, 0.5], ["Se", "4d", 0, 0.5, 0.25]], "relaxed_in": "r²SCAN+rVV10", "starting_structure": "a calculated one from the Alexandria database"}, "ground_state": {"method": "r²SCAN+rVV10", "program": "dft", "energy_above_hull_meV_per_atom": 63, "magnetic_order": "none"}, "notes_on_the_results": {"notes": ["At Sb, a coarser mesh of k-points changes the quadrupole coupling by 0.39 mm/s.", "So its gradient, in 10²¹ V/m², isn't given as a value: Vzz = +1.60 along c (towards a neighbouring In) and η = 0.", "By Löwdin's projections, Sb's valence shell holds 1.50 s and 3.45 p electrons, of which the p orbital along the axis of Vzz holds 1.15 electrons, and the two across it 1.15 each on average. These counts move charge from anions to cations, so they compare only between sites with like neighbours, and to about 0.03 electron. In our tests an imbalance of under 0.2 electron followed the gradient poorly. In a few test crystals an s electron was worth about −19 mm/s of shift, and a p electron +1."]}, "run_times": {"this_property": ["r²SCAN+rVV10 single point with electric field gradients, 2 runs (8 atoms): 13 s (2,025 k-points) and 13 s (972 k-points) on 16 vCPUs (AMD EPYC).", "r²SCAN+rVV10 single point (8 atoms, 432 k-points): 27 s on 4 vCPUs (AMD EPYC).", "Together these used 8.7 vCPU-minutes."]}}